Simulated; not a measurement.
{"formula": "Ag4Bi3GeTe8", "space_group": "R-3m", "property": "orbital make-up of the electronic states", "method": {"name": "r²SCAN+rVV10, with Löwdin's projections of the states", "program": "our DFT code", "known_error": "In our tests on 61 crystals, our DFT code and VASP agreed within 0.05 eV on a centre and 1 point on a share nine times in ten, but another choice of orbitals often changes a share by 10 to 60% of itself, and typically moves a centre by 0.1 eV, or by 0.3 for an early metal's d and 0.7 for a metal's p."}, "notes": ["Our DFT code projects the states on free atoms' orbitals, made orthogonal by Löwdin's method, and our own script averages over energy, so counts and shares are approximate.", "A shell's centre is the mean energy of the middle 80% of its filled states, over all its element's atoms, and its marks are the means around their 10% and 90% points. Its count includes its share of the bonds, so a formally empty shell has one too.", "Energies are from the Fermi level, and states are counted down to −12 eV, or −17 for Bi 6s, Bi 6p, Ge 4s, Ge 4p, Te 5s and Te 5p. A shell may have gaps between its marks, so its centre is a mean and needn't be a level. Weight in a distant band can pull a mark far out, and the centre too.", "Densities of states are of both spins, and are converged to about 5%, except beside narrow peaks and in dips. Those at the Fermi level are averaged over about 0.1 eV, so beside a steep edge they take in its tail.", "The rest of the states lies in shells that aren't named, such as most elements' outer s, or in no orbital, as between the atoms. Most metals' empty p shells aren't projected on, so their neighbours' counts and shares take in part of that weight.", "These states are calculated without spin–orbit coupling, which would split Bi 6p and Te 5p."], "values": {"filled_shells": {"Ag 4d": {"electrons_per_atom": 9.9, "centre_eV": -4.21, "lower_mark_eV": -4.9, "upper_mark_eV": -2.9}, "Bi 6s": {"electrons_per_atom": 2.0, "centre_eV": -10.96, "lower_mark_eV": -13.2, "upper_mark_eV": -5.0}, "Bi 6p": {"electrons_per_atom": 2.6, "centre_eV": null, "lower_mark_eV": null, "upper_mark_eV": -1.3}, "Ge 4s": {"electrons_per_atom": 1.9, "centre_eV": -7.44, "lower_mark_eV": -10.9, "upper_mark_eV": -1.8}, "Ge 4p": {"electrons_per_atom": 2.2, "centre_eV": null, "lower_mark_eV": null, "upper_mark_eV": -1.2}, "Te 5s": {"electrons_per_atom": 1.9, "centre_eV": -11.14, "lower_mark_eV": -12.6, "upper_mark_eV": -7.0}, "Te 5p": {"electrons_per_atom": 4.4, "centre_eV": -2.73, "lower_mark_eV": -5.4, "upper_mark_eV": -0.6}}, "states_at_the_fermi_level_per_eV_per_atom": 0.24, "mean_states_per_eV_per_atom_in_ranges_from_the_fermi_level": {"−1.5 to 0 eV": 0.58, "−0.3 to 0 eV": 0.35, "0 to 0.3 eV": 0.21, "0 to 1.5 eV": 0.22}, "shares_at_the_fermi_level_percent": {"Te 5p": 73, "Ag 4d": 9, "Ge 4s": 6, "Bi 6s": 5, "Bi 6p": 3, "Ge 4p": 1, "Te 5s": 1, "the rest": 3}, "states_at_the_fermi_level_per_eV_per_atom_of_its_element": {"Ag 4d": 0.084, "Bi 6s": 0.063, "Bi 6p": 0.043, "Ge 4s": 0.22, "Ge 4p": 0.046, "Te 5s": 0.005, "Te 5p": 0.35}}, "structure": {"cell": {"a": 8.651, "c": 20.729}, "sites": [["Ag", "3a", 0, 0, 0], ["Ag", "9e", 0.5, 0, 0], ["Bi", "9d", 0.5, 0, 0.5], ["Ge", "3b", 0, 0, 0.5], ["Te", "6c", 0, 0, 0.2567], ["Te", "18h", 0.1616, 0.8384, 0.5877]], "relaxed_in": "r²SCAN+rVV10", "starting_structure": "a calculated one from the Alexandria database"}, "ground_state": {"method": "r²SCAN+rVV10", "program": "our DFT code", "energy_above_hull_meV_per_atom": 34, "magnetic_order": "none"}, "notes_on_the_results": {"notes": ["Part of Bi 6p lies far down, among the s bands, which pull its lower mark down to −9.4 eV, and can pull its centre too, which comes out at −3.77 eV, so neither is given as a value.", "Part of Ge 4p lies far down, among the s bands, which pull its lower mark down to −10.0 eV, and can pull its centre too, which comes out at −3.52 eV, so neither is given as a value.", "Within 1.5 eV of the Fermi level the density of states, per eV and atom and averaged over about 0.1 eV, is highest (0.68) at −0.90 eV. Within 1.5 eV of the Fermi level it is lowest (0.046) at +0.40 eV."]}, "run_times": {"this_property": ["Our DFT code, r²SCAN+rVV10 single point with density of states (16 atoms, 5×5×5 k-mesh, 10×10×10 k-mesh for the density of states): 72 s on 16 vCPUs (Intel Xeon)."]}}